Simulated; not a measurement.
{"formula": "C12H10AgN3O5", "space_group": "C2", "property": "electric field gradients and quadrupole couplings", "method": {"name": "r²SCAN+rVV10", "program": "dft", "known_error": "In our tests on 74 crystals, 83 quadrupole couplings of various elements lay typically 10% from the measured ones, and within 25% four times in five, though small ones can be far off."}, "notes": ["The gradients are for atoms at rest. Vzz is the tensor's principal value of largest size. A coupling is the size of eQVzz/h, for the isotope's tabulated quadrupole moment Q (Stone, IAEA, INDC(NDS)-0833, 2021). A site's number counts its element's sites in the structure's order.", "Our tests had no ²H, and no ¹⁴N in a molecule. Where water or a CH₃, NH₃ or NH₄ group turns, a measured coupling is an average, and can be far smaller.", "The remaining notes are on the crystal's structure and ground state.", "r²SCAN+rVV10 puts Cu's and Ag's filled d levels too high, so such a compound's gap is typically 0.6 to 1.1 eV too narrow, and can close."], "caution": "Some of these results are doubtful; see the notes after them.", "structure": {"cell": {"a": 22.259, "b": 7.771, "c": 3.545, "beta": 90.96}, "sites": [["Ag", "2a", 0, -0.003, 0], ["C", "4c", 0.0945, 0.2225, 0.4112], ["C", "4c", 0.1248, 0.9396, 0.4023], ["C", "4c", 0.148, 0.2733, 0.5865], ["C", "4c", 0.1552, 0.4568, 0.6763], ["C", "4c", 0.1791, 0.9796, 0.5807], ["C", "4c", 0.1912, 0.1491, 0.6742], ["O", "2a", 0, 0.4556, 0], ["O", "4c", 0.044, 0.6978, 0.8727], ["O", "4c", 0.1963, 0.5147, 0.8687], ["N", "2a", 0, 0.616, 0], ["N", "4c", 0.0828, 0.0586, 0.3191], ["H", "4c", 0.06, 0.3167, 0.3412], ["H", "4c", 0.1137, 0.8092, 0.3187], ["H", "4c", 0.1192, 0.5407, 0.5638], ["H", "4c", 0.211, 0.8783, 0.6451], ["H", "4c", 0.2331, 0.1845, 0.8143]], "relaxed_in": "r²SCAN+rVV10", "starting_structure": "a measured one from the Crystallography Open Database"}, "values": {"sites": {"Ag": {"Vzz_1e21_V_per_m2": -17.6, "asymmetry": 0.72}, "C1": {"Vzz_1e21_V_per_m2": 3.75, "asymmetry": 0.74}, "C2": {"Vzz_1e21_V_per_m2": 3.59, "asymmetry": 0.77}, "C3": {"Vzz_1e21_V_per_m2": 2.55, "asymmetry": 0.21}, "C4": {"Vzz_1e21_V_per_m2": 5.32, "asymmetry": 0.25}, "C5": {"Vzz_1e21_V_per_m2": 3.09, "asymmetry": 0.06}, "C6": {"Vzz_1e21_V_per_m2": 4.39, "asymmetry": 0.08}, "O1": {"Vzz_1e21_V_per_m2": 21.5, "asymmetry": 0.9, "isotope": "17O", "quadrupole_coupling_size_MHz": 13.3, "highest_NQR_line_MHz": 3.58}, "O2": {"Vzz_1e21_V_per_m2": 21.5, "asymmetry": 0.77, "isotope": "17O", "quadrupole_coupling_size_MHz": 13.3, "highest_NQR_line_MHz": 3.65}, "O3": {"Vzz_1e21_V_per_m2": -18.1, "asymmetry": 0.36, "isotope": "17O", "quadrupole_coupling_size_MHz": 11.2, "highest_NQR_line_MHz": 3.29}, "N1": {"Vzz_1e21_V_per_m2": -0.23, "asymmetry": 0.61, "Vzz_axis": "at 90° to its shortest bond (to O)", "isotope": "14N", "quadrupole_coupling_size_MHz": 0.114, "highest_NQR_line_MHz": 0.103}, "N2": {"Vzz_1e21_V_per_m2": -6.65, "asymmetry": 0.23, "Vzz_axis": "at 59° to its shortest bond (to C)", "isotope": "14N", "quadrupole_coupling_size_MHz": 3.29, "highest_NQR_line_MHz": 2.65}, "H1": {"Vzz_1e21_V_per_m2": 2.6, "asymmetry": 0.1, "isotope": "2H", "quadrupole_coupling_size_MHz": 0.179, "highest_NQR_line_MHz": 0.139}, "H2": {"Vzz_1e21_V_per_m2": 2.77, "asymmetry": 0.07, "isotope": "2H", "quadrupole_coupling_size_MHz": 0.191, "highest_NQR_line_MHz": 0.147}, "H3": {"Vzz_1e21_V_per_m2": 2.44, "asymmetry": 0.07, "isotope": "2H", "quadrupole_coupling_size_MHz": 0.169, "highest_NQR_line_MHz": 0.13}, "H4": {"Vzz_1e21_V_per_m2": 2.87, "asymmetry": 0.05, "isotope": "2H", "quadrupole_coupling_size_MHz": 0.198, "highest_NQR_line_MHz": 0.151}, "H5": {"Vzz_1e21_V_per_m2": 2.79, "asymmetry": 0.01, "isotope": "2H", "quadrupole_coupling_size_MHz": 0.193, "highest_NQR_line_MHz": 0.145}}}, "ground_state": {"method": "r²SCAN+rVV10", "program": "dft", "energy_above_hull_meV_per_atom": 408, "magnetic_order": "none"}, "notes_on_the_results": {"notes": ["By Löwdin's projections, N1's p orbital along the axis of Vzz holds 1.16 electrons, and the two across it 0.98 each on average; N2's p orbital along the axis of Vzz holds 1.56 electrons, and the two across it 1.19 each on average. These counts move charge from anions to cations, so they compare only between sites with like neighbours, and to about 0.03 electron. In our tests such counts followed large changes of a gradient, but not always those of about 10%.", "Where the asymmetry is near 1, Vzz's sign and axis say little.", "The remaining notes are on the crystal's structure and ground state.", "Its volume ends 5% smaller than in the measured structure from which it began. The calculation leaves out thermal and zero-point expansion."]}, "run_times": {"this_property": ["r²SCAN+rVV10 single point with electric field gradients (31 atoms, 144 k-points): 11 s on 16 vCPUs (AMD EPYC).", "r²SCAN+rVV10 single point (31 atoms, 144 k-points): 17 s on 16 vCPUs (AMD EPYC).", "Together these used 7.5 vCPU-minutes."]}}